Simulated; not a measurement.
{"formula": "Tl3NpSe4", "space_group": "C2/c", "property": "Bader charges", "method": {"name": "r²SCAN+rVV10, with Bader's analysis of the density", "program": "our DFT code", "known_error": "In our tests on over 100 crystals, our DFT code's and VASP's mean charges of an element differed by 0.01 e in the median, and by about 0.3 e at most, in perchlorates, where our DFT code's match a calculation with all the electrons."}, "notes": ["Sites are numbered by element in the order of the structure's list, and are given only where an element's atoms differ by 0.05 e or more.", "A Bader charge is not an oxidation state: in a salt it's usually smaller, and in an alloy it also counts how the atoms share the space.", "Our own script averages the atoms' charges, and gives any maximum of the density on a bond between two like atoms of a non-metal or metalloid to those atoms.", "The values leave out spin–orbit coupling.", "The remaining notes are on the crystal's structure and ground state.", "A partly filled 5f shell has several states in r²SCAN, and a calculation can end in one that is up to 0.1 eV per atom above the lowest, with another gap and another ranking of the magnetic orders. An order of the 5f electrons can distort a crystal far more here than it really does: in our tests it strained a cubic one by 3.5%.", "The ground state's moments on neptunium are the spins alone, without the orbital moments that spin–orbit coupling brings. The real moments on neptunium, and their order, may be quite different, or they may vanish.", "r²SCAN puts the filled 5f levels of neptunium too high and the empty ones too low, so the real gap may be much wider than r²SCAN's.", "r²SCAN+rVV10 can choose the wrong magnetic order, or give one to a crystal that really has none."], "caution": "The crystal's structure or ground state is in some doubt; see the notes after the results.", "structure": {"cell": {"a": 15.732, "b": 17.553, "c": 7.211, "beta": 107.38}, "sites": [["Tl", "4e", 0, 0.1861, 0.25], ["Tl", "4e", 0, 0.7048, 0.25], ["Tl", "8f", 0.2486, 0.1869, 0.7262], ["Tl", "8f", 0.2496, 0.4341, 0.7507], ["Np", "4e", 0, 0.4408, 0.25], ["Np", "4e", 0, 0.9363, 0.25], ["Se", "8f", 0.0977, 0.3247, 0.506], ["Se", "8f", 0.1056, 0.0487, 0.4972], ["Se", "8f", 0.1088, 0.448, 0.0023], ["Se", "8f", 0.1175, 0.1814, 0.9589]], "relaxed_in": "r²SCAN+rVV10", "starting_structure": "a calculated one from the Alexandria database"}, "values": {"mean_charges_e": {"Tl": 0.58, "Np": 1.88, "Se": -0.91}, "charges_of_unlike_sites_e": {"Tl1": 0.5, "Tl2": 0.76, "Tl3": 0.57, "Tl4": 0.54, "Se1": -0.78, "Se2": -0.98, "Se3": -1.0, "Se4": -0.87}, "mean_basin_volumes_Å3": {"Tl": 29.3, "Np": 20.8, "Se": 32.2}}, "ground_state": {"method": "r²SCAN+rVV10", "program": "our DFT code", "energy_above_hull_meV_per_atom": 42, "magnetic_order": "ferromagnetic", "kind_of_order_is_decided_in_this_method": false}, "notes_on_the_results": {"notes": ["The remaining notes are on the crystal's structure and ground state.", "The crystal's relaxation began in space group P2/c with 16 atoms in the primitive cell, and didn't keep that symmetry.", "The magnetic order is undecided, since an order that lay near or below parallel spins in rougher runs has no final run on this structure.", "The ground state's band edges weren't searched for again with spin–orbit coupling, so its gap with that may be too wide."]}, "run_times": {"this_property": ["Our DFT code, r²SCAN+rVV10 single point with Bader charges (32 atoms, 120 k-points, spin-polarised): 26 min on 16 vCPUs (Intel Xeon)."]}}